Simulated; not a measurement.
{"formula": "Na6SeO6", "space_group": "R-3", "property": "orbital make-up of the electronic states", "method": {"name": "r²SCAN, with Löwdin's projections of the states", "program": "our DFT code", "known_error": "In our tests on 61 crystals, our DFT code and VASP agreed within 0.05 eV on a centre and 1 point on a share nine times in ten, but another choice of orbitals often changes a share by 10 to 60% of itself, and typically moves a centre by 0.1 eV, or by 0.3 for an early metal's d and 0.7 for a metal's p."}, "notes": ["Our DFT code projects the states on free atoms' orbitals, made orthogonal by Löwdin's method, and our own script averages over energy, so counts and shares are approximate.", "A shell's centre is the mean energy of the middle 80% of its filled states, over all its element's atoms, and its marks are the means around their 10% and 90% points. Its count includes its share of the bonds, so a formally empty shell has one too.", "What a shell has below the lowest energy that is counted, as in the 2s bands of N, O and F, is left out, so its count can be short.", "Energies are from the valence-band top, and states are counted down to −12 eV. A shell may have gaps between its marks, so its centre is a mean and needn't be a level. Weight in a distant band can pull a mark far out, and the centre too.", "The shares of the highest filled and the lowest empty state are means over any states that are degenerate with them. Those within 0.3 eV can differ, since a flatter band nearby can outweigh that state.", "These states are calculated without spin–orbit coupling, which would split Se 4p.", "The remaining notes are on the crystal's structure and ground state.", "The gap in r²SCAN is typically 20 to 30% too narrow, by our tests."], "caution": "Some of these results are doubtful; see the notes after them.", "structure": {"cell": {"a": 8.834, "c": 7.121}, "sites": [["Na", "18f", 0.0512, 0.2627, 0.6697], ["Se", "3a", 0, 0, 0], ["O", "18f", 0.0431, 0.1883, 0.1514]], "relaxed_in": "r²SCAN", "starting_structure": "a calculated one, made by putting other elements into a structure from the Materials Project or the Crystallography Open Database and relaxing it with the learned potential PET-OMat"}, "values": {"filled_shells": {"Se 4p": {"electrons_per_atom": 1.5, "centre_eV": -5.35, "lower_mark_eV": -5.4, "upper_mark_eV": -5.3}, "O 2p": {"electrons_per_atom": 5.1, "centre_eV": -1.63, "lower_mark_eV": -4.8, "upper_mark_eV": -0.1}}, "shares_within_0.3_eV_of_the_valence_band_top_percent": {"O 2p": 98, "the rest": 2}, "shares_within_0.3_eV_of_the_conduction_band_bottom_percent": {"O 2p": 27, "the rest": 73}, "shares_of_the_highest_filled_state_percent": {"O 2p": 99, "the rest": 1}, "shares_of_the_lowest_empty_state_percent": {"O 2p": 22, "the rest": 78}}, "ground_state": {"method": "r²SCAN", "program": "our DFT code", "energy_above_hull_meV_per_atom": 40, "magnetic_order": "none"}, "notes_on_the_results": {"notes": ["The rest of the states lies in shells that aren't named, such as most elements' outer s, or in no orbital, as between the atoms. At the conduction-band bottom it is so large that the named shells are a poor description. Most metals' empty p shells aren't projected on, so their neighbours' counts and shares take in part of that weight."]}, "run_times": {"this_property": ["Our DFT code, r²SCAN single point with density of states (13 atoms, 5×5×5 k-mesh, 11×11×11 k-mesh for the density of states): 27 s on 16 vCPUs (Intel Xeon)."]}}